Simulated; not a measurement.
{"formula": "La5Sn2Sb", "space_group": "I4/mcm", "property": "relaxed structure and formation energy", "method": {"name": "r²SCAN", "program": "dft", "known_error": "On alloys and other crystals with few anions or none in our tests, it missed measured formation enthalpies by 0.05 eV per atom and volumes by 1.5% on average. Its competing phases and elements may have used any of our builds. Put on one zero, their energies agreed within 0.13 meV per atom in nine of ten, but about one magnetic run in fifty ended in another state."}, "notes": ["The values with spin–orbit coupling rest on a further run, with no atom moved and the spins started along c. All the others leave it out.", "The hull is built from a list of measured and predicted phases of these elements, in the same method. Most of those were relaxed by a learned potential and then loosely by DFT, which in a few left the potential's cell as it was.", "The states at the Fermi level are averaged over about 0.1 eV.", "A label such as La1 counts that element's sites, in the structure's order.", "The formation energy is relative to double hcp La, grey Sn and rhombohedral Sb.", "Our list of phases has no other structure of this formula, so none was compared.", "r²SCAN puts grey tin, the reference for Sn, about 0.1 eV per atom too far below white tin, the metal (against the real difference in Mehl et al., arXiv:2010.07168). So a metal's formation energy can be about 0.1 eV too high for each Sn atom, as our fit to measured intermetallics also finds, with a wide scatter. That changes its energy above the hull only where elemental Sn is a competing phase.", "r²SCAN can give a metal moments that are too large, or that the real one lacks, and can choose the wrong order."], "values": {"formation_energy_eV_per_atom": -0.915, "energy_above_hull_meV_per_atom": 40, "cohesive_energy_eV_per_atom": 4.5, "band_gap_eV": 0.0, "states_at_fermi_level_per_eV_per_atom": 0.68, "unenhanced_sommerfeld_coefficient_mJ_per_K2_per_mol_of_atoms": 1.6, "density_g_per_cm3": 6.53, "volume_Å3_per_atom": 33.49, "magnetic_order": "ferromagnetic", "kind_of_order_is_decided_in_this_method": true, "net_moment_μB_per_formula_unit": 3.73, "formation_energy_with_spin_orbit_eV_per_atom": -0.917, "band_gap_with_spin_orbit_eV": 0.0, "states_at_fermi_level_with_spin_orbit_per_eV_per_atom": 0.69, "dimensions_of_bonding": 3, "is_polar": false, "nearest_neighbours_Å": {"La–Sn": 3.27, "La–Sb": 3.54}, "neighbours": {"La1": "4 Sn at 3.33 Å, 2 Sb at 3.64 Å and 8 La at 3.88 Å", "La2": "3 Sn (1 at 3.27 and 2 at 3.37 Å), 2 Sb at 3.54 Å and 6 La at 3.64 to 4.04 Å", "Sn": "8 La (2 at 3.27, 2 at 3.33 and 4 at 3.37 Å) and 1 Sn at 3.33 Å", "Sb": "10 La (8 at 3.54 and 2 at 3.64 Å)"}, "lowest_mixture_of_other_formulas": [{"formula": "La2Sb", "space_group": "I4/mmm", "share_of_atoms": 0.375, "formation_energy_eV_per_atom": -1.083, "structure_is_from": "the Materials Project"}, {"formula": "La5Sn3", "space_group": "P6_3/mcm", "share_of_atoms": 0.333, "formation_energy_eV_per_atom": -0.832, "structure_is_from": "the Materials Project"}, {"formula": "La4Sn3", "space_group": "I-43d", "share_of_atoms": 0.292, "formation_energy_eV_per_atom": -0.931, "structure_is_by_analogy": true}], "energy_above_that_mixture_meV_per_atom": 40}, "structure": {"cell": {"a": 8.581, "c": 14.556}, "sites": [["La", "4c", 0, 0, 0], ["La", "16l", 0.1615, 0.6615, 0.1491], ["Sn", "8h", 0.3628, 0.8628, 0], ["Sb", "4a", 0, 0, 0.25]], "relaxed_in": "r²SCAN", "before_relaxation": {"source": "a guess, made by putting other elements into a known structure and scaling its cell", "space_group": "I4/mcm", "cell": {"a": 8.308, "c": 15.176}, "sites": [["La", "4c", 0, 0, 0], ["La", "16l", 0.1701, 0.6701, 0.137], ["Sn", "8h", 0.3803, 0.8803, 0], ["Sb", "4a", 0, 0, 0.25]]}}, "notes_on_the_results": {"notes": ["DFT reaches this structure both by itself and after a learned potential has taken the relaxation's first steps. No distortion of lower symmetry was looked for, except any that an order of spins or orbitals brings, so the crystal may be unstable against one."]}, "run_times": {"relaxation_and_ground_state": ["The learned potential PET-MAD, first guess at the structure, which DFT may not use (16 atoms): 13 s on 4 vCPUs (AMD EPYC).", "r²SCAN single point, 3 runs (16 atoms): from 19 s (16 k-points, spin-polarised) to 33 s (5×5×5 k-mesh, light settings) on 4 vCPUs (Intel Xeon), summing to 74 s.", "r²SCAN single point, 15 runs (spin-polarised): from 13 s (16 atoms, 5×5×5 k-mesh, light settings) to 3.3 min (32 atoms, 64 k-points, light settings) on 16 vCPUs, summing to 15 min.", "r²SCAN relaxation, 4 runs (spin-polarised): from 20 s (16 atoms, 32 k-points, 5 steps) to 34 s (32 atoms, 36 k-points, 4 steps) on 16 vCPUs (AMD EPYC), summing to 1.8 min.", "r²SCAN single point, 3 runs (16 atoms, 5×5×5 k-mesh, spin-polarised, light settings): 5.8 to 9.6 min each on 16 vCPUs (AMD EPYC), summing to 24 min.", "r²SCAN single point with band energies (16 atoms, 200 k-points, bands at 61 k-points, spin-polarised): 51 s on 16 vCPUs (AMD EPYC).", "r²SCAN single point with density of states (16 atoms, 32 k-points, 256-point k-mesh for the density of states, spin-polarised): 29 s on 16 vCPUs (AMD EPYC).", "r²SCAN+SOC single point with density of states (16 atoms, 32 k-points, 256-point k-mesh for the density of states): 85 s on 16 vCPUs (AMD EPYC).", "Together these used 12 vCPU-hours."]}}